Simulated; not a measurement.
{"formula": "CsLiPbF6", "space_group": "P312", "property": "effective masses", "method": {"name": "r²SCAN without spin–orbit coupling or phonons, as the bare bands' conductivity masses, averaged over each edge's carriers at 300 K", "program": "The DFT code and BoltzTraP2 26.3.1", "known_error": "We have no test on bands as narrow as its holes', whose masses depend strongly on the functional, and whose real carriers often hop as small polarons, while in our tests the electrons' masses of 12 semiconductors were 8% off HSE06's."}, "notes": ["A carrier's mass is the harmonic mean over directions.", "The distance to the next band is the least at one k-point, among the states within 0.1 eV of the edge.", "Spin–orbit coupling on its heavy atoms can change the masses markedly.", "Coordinates of k are in the reciprocal axes of the conventional cell.", "The remaining notes are on the crystal's structure and ground state.", "The gap of a halide in r²SCAN is typically 25 to 35% too narrow, by our tests."], "structure": {"cell": {"a": 5.495, "c": 6.574}, "sites": [["Cs", "1a", 0, 0, 0], ["Li", "1d", "1/3", "2/3", 0.5], ["Pb", "1f", "2/3", "1/3", 0.5], ["F", "6l", 0.0032, 0.3864, 0.677]], "relaxed_in": "r²SCAN", "starting_structure": "a calculated one from the Alexandria database"}, "values": {"electron_mass_mₑ": 1.3, "electron_masses_by_direction_mₑ": {"in the ab plane": 1.2, "along c": 1.7}, "electron_density_of_states_mass_mₑ": 1.2, "effective_density_of_conduction_states_at_300_K_per_cm3": 3.5e+19, "conduction_bottom_at": "Γ", "distance_to_the_next_conduction_band_eV": 4.27, "hole_mass_mₑ": 6.5, "hole_masses_by_direction_mₑ": {"in the ab plane": 8.3, "along c": 4.6}, "hole_density_of_states_mass_mₑ": 12, "effective_density_of_valence_states_at_300_K_per_cm3": 1.1e+21, "valence_top_at": "near k = (0.34, 0.31, 0.32)", "distance_to_the_next_valence_band_eV": 0.0}, "ground_state": {"method": "r²SCAN", "program": "dft", "energy_above_hull_meV_per_atom": 32, "magnetic_order": "none"}, "run_times": {"this_property": ["r²SCAN single point with band energies, 3 runs (9 atoms, 81 k-points): from 7 s (bands at 3 k-points) to 15 s (bands at 55 k-points) on 4 vCPUs, summing to 34 s.", "r²SCAN single point with band energies, 3 runs (9 atoms, 81 k-points): from 14 s (bands at 255 k-points) to 15 s (bands at 320 k-points) on 16 vCPUs (Intel Xeon), summing to 44 s.", "BoltzTraP2, band interpolation and Boltzmann transport (9 atoms, 8 bands, 273 irreducible k-points): 10 s on 4 vCPUs (AMD EPYC).", "Together these used 15 vCPU-minutes."]}}